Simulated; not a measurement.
{"formula": "EuRu2As2", "space_group": "I4/mmm", "property": "Bader charges", "method": {"name": "r²SCAN, with Bader's analysis of the density", "program": "our DFT code", "known_error": "In our tests on over 100 crystals, our DFT code's and VASP's mean charges of an element differed by 0.01 e in the median, and by about 0.3 e at most, in perchlorates, where our DFT code's match a calculation with all the electrons."}, "notes": ["A Bader charge is not an oxidation state: in a salt it's usually smaller, and in an alloy it also counts how the atoms share the space.", "Our own script averages the atoms' charges, and gives any maximum of the density on a bond between two like atoms of a non-metal or metalloid to those atoms.", "Electrons between the atoms, as in an electride, count as an atom's unless the density has a maximum there.", "The remaining notes are on the crystal's structure and ground state.", "r²SCAN puts Eu's filled 4f levels too high, which narrows the gap of a compound of divalent Eu or closes it, and its volume can be 5% too small.", "r²SCAN can choose the wrong magnetic order in a metal."], "structure": {"cell": {"a": 4.172, "c": 10.804}, "sites": [["Eu", "2a", 0, 0, 0], ["Ru", "4d", 0, 0.5, 0.25], ["As", "4e", 0, 0, 0.3627]], "relaxed_in": "r²SCAN", "starting_structure": "a calculated one from the Materials Project"}, "values": {"mean_charges_e": {"Eu": 1.4, "Ru": -0.28, "As": -0.42}, "mean_basin_volumes_Å3": {"Eu": 19.4, "Ru": 17.9, "As": 19.4}}, "ground_state": {"method": "r²SCAN", "program": "our DFT code", "energy_above_hull_meV_per_atom": 0, "magnetic_order": "ferromagnetic"}, "run_times": {"this_property": ["Our DFT code, r²SCAN single point with Bader charges (5 atoms, 1,152 k-points, spin-polarised): 50 s on 4 vCPUs (AMD EPYC)."]}}